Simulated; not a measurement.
{"formula": "ZnRh2Se4", "space_group": "Fd-3m", "property": "point defect", "of": {"defect": "interstitial H"}, "method": {"name": "HSE06 supercell at one k-point, with the atoms held where r²SCAN left them after a search in PBEsol, and corrected for its size", "program": "VASP 6.6.1, with our DFT code for the band gap and the permittivities, and pydefect 0.10.1 for the correction", "known_error": "Hydrogen's levels were 0.09 eV from measured ones on average in eight semiconductors."}, "notes": ["Charges from +1 to −1 were calculated, in a supercell of 56 atoms whose images lie 10.5 Å apart. There, at one mean-value k-point, away from Γ, VASP relaxed eleven defect structures with PBEsol, and then, with r²SCAN, the best at each charge that the defect held. A relaxation stops, often at its first step in the second functional, once it is predicted to gain under 4 meV more in the first or 8 meV in the second, and that gain is counted. One that runs out of steps may have up to 50 meV left. The size correction (after Kumagai and Oba) uses a static permittivity of 15.4.", "Only its likeliest places were calculated, so a lower one may have been missed. Only the nearest neighbours are listed, so longer bonds may be left out."], "caution": "Some of these results are doubtful; see the notes after them.", "values": {"host_band_gap_eV": 1.33, "stable_charges": [1, 0, -1], "transition_levels": [{"charges": "+1/0", "above_valence_band_eV": 0.92, "below_conduction_band_eV": 0.41}, {"charges": "0/-1", "above_valence_band_eV": 0.96, "below_conduction_band_eV": 0.37}]}, "structure": {"origin_choice": 2, "cell": {"a": 10.454}, "sites": [["Zn", "8a", 0.125, 0.125, 0.125], ["Rh", "16d", 0.5, 0.5, 0.5], ["Se", "32e", 0.2623, 0.2623, 0.2623]], "relaxed_in": "r²SCAN", "starting_structure": "a calculated one, made by putting other elements into a structure from the Materials Project or the Crystallography Open Database and relaxing it with the learned potential PET-OMat"}, "ground_state": {"method": "r²SCAN", "program": "our DFT code", "energy_above_hull_meV_per_atom": 5, "magnetic_order": "none"}, "notes_on_the_results": {"notes": ["VASP then ran HSE06 on three of the defect's structures and on the perfect cell, with the atoms held. Those are the states that were stable in r²SCAN or might become so, and the hybrid hasn't tested any other charge. The valence-band top is the perfect cell's highest level, moved by r²SCAN's step from its k-point to the true top, and the gap of 1.3 eV is HSE06's by our DFT code.", "As the Fermi level rises through the gap, the defect's charge goes from +1 to 0, then −1. (+1/0) lies 0.92 eV above the valence-band top and 0.41 eV below the conduction-band bottom. (0/−1) lies 0.96 eV above the valence-band top and 0.37 eV below the conduction-band bottom.", "Counting from the valence-band top, the study from r²SCAN's energies, in the same gap, has (+1/−1) at 0.95 eV.", "At a charge of +1, it has 1 Se at 1.59 Å and 1 Rh at 1.77 Å. At a charge of 0, with one unpaired electron and 54% of the atoms' spin on one Rh, it has 1 Se at 1.58 Å and 1 Rh at 1.70 Å. At a charge of −1, it has 2 Zn at 1.74 Å.", "The charge 0 is stable by only 0.02 eV, which is within this method's error, so it may not be stable at all.", "The remaining notes are on the crystal's structure and ground state.", "At its size, the gap in r²SCAN is typically 20 to 40% too narrow, by our tests, and can be under half the real one."]}, "run_times": {"this_property": ["Our DFT code, r²SCAN single point (14 atoms, 3×3×3 k-mesh): 6 s on 4 vCPUs (AMD EPYC).", "Our DFT code, HSE06 single point with band energies (14 atoms, 4×4×4 k-mesh, bands at 3 k-points): 89 s on 16 vCPUs (AMD EPYC).", "Our DFT code, r²SCAN single point with band energies (14 atoms, 4×4×4 k-mesh, bands at 4 k-points): 9 s on 4 vCPUs (Intel Xeon).", "Our DFT code, r²SCAN DFPT Γ-point phonons, permittivity and Born charges with their ground state (14 atoms, 5×5×5 k-mesh, further k-points of its own for the field's response): 72 s on 16 vCPUs (AMD EPYC).", "pydefect, finite-size charge corrections, 13 runs: 2 to 3 s each on 4 vCPUs (AMD EPYC), summing to 27 s.", "Its runs, timed or not, include those on the perfect crystal, and the semilocal search for the defect's structures."]}}